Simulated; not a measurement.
{"formula": "CuZn2InS4", "space_group": "I-42m", "property": "band gap", "method": {"name": "HSE06, without phonons or spin–orbit coupling, but for the values that name the coupling", "program": "dft", "known_error": "In our tests on 80 compounds of Cu or Ag, HSE06 missed the measured gap by 0.35 eV on average, and was usually too narrow."}, "values": {"band_gap_eV": 2.05, "gap_type": "direct", "valence_top_at": "Γ", "conduction_bottom_at": "Γ", "least_direct_gap_eV": 2.05, "band_gap_with_spin_orbit_eV": 2.03}, "structure": {"cell": {"a": 5.453, "c": 10.956}, "sites": [["Cu", "2a", 0, 0, 0], ["Zn", "4d", 0, 0.5, 0.25], ["In", "2b", 0, 0, 0.5], ["S", "8i", 0.2362, 0.2362, 0.1286]], "relaxed_in": "r²SCAN", "starting_structure": "a calculated one from the Materials Project"}, "ground_state": {"method": "r²SCAN", "program": "dft", "energy_above_hull_meV_per_atom": 5, "band_gap_eV": 1.19, "magnetic_order": "none"}, "notes_on_the_results": {"notes": ["The gap with spin–orbit coupling is HSE06's, less the 0.02 eV that the coupling takes from the gap in r²SCAN on this structure."]}, "run_times": {"this_property": ["HSE06 single point (8 atoms, 5×5×5 k-mesh): 25 s on 16 vCPUs (AMD EPYC).", "r²SCAN+SOC single point with band energies (8 atoms, 75 k-points, with a search for the band edges): 44 s on 16 vCPUs (Intel Xeon).", "Together these used 18 vCPU-minutes.", "Of these, the runs added for a study of the band edges with spin–orbit coupling used 12 vCPU-minutes."]}}